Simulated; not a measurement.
{"formula": "CuInZrSe3", "space_group": "Cmcm", "property": "infrared spectrum", "method": {"name": "r²SCAN, from the harmonic vibrations at Γ and the Born charges", "program": "dft", "known_error": "In our tests of r²SCAN on 200 measured infrared and Raman lines of 41 crystals, half of the frequencies were within 1.6% and nine in ten within 7%, soft ones worst, but no intensity was compared with a measurement."}, "notes": ["By symmetry, the optical modes are 5Ag + 4B1g + B2g + 5B3g, seen in Raman spectra alone; 6B1u + 6B2u + 4B3u, seen in infrared spectra alone; and 2Au, seen in neither.", "Only a few kinds of bond are examined in naming a mode's motion, so it may also stretch others.", "The lines are at their harmonic, transverse frequencies. Stability away from Γ wasn't calculated. Intensities are areas, averaged over directions and for a mole of the formula as it's written. A relative one has the largest as 100, and is null where symmetry forbids the line. Brackets give the direction of the field that is absorbed. Only the main shares of the kinetic energy are given.", "The remaining notes are on the crystal's structure and ground state.", "r²SCAN puts Cu's and Ag's filled d levels too high, so such a compound's gap is typically 0.6 to 1.1 eV too narrow, and can close."], "structure": {"cell": {"a": 3.845, "b": 14.425, "c": 10.137}, "sites": [["Cu", "4c", 0, 0.4647, 0.25], ["In", "4c", 0, 0.749, 0.25], ["Zr", "4a", 0, 0, 0], ["Se", "4c", 0, 0.0691, 0.25], ["Se", "8f", 0, 0.3716, 0.0532]], "relaxed_in": "r²SCAN", "starting_structure": "a calculated one from the Alexandria database"}, "values": {"infrared_active_lines": 16, "strongest_line_cm-1": 103, "its_intensity_km_per_mol": 1026, "total_intensity_km_per_mol": 2874, "highest_polar_longitudinal_frequency_cm-1": 244, "lines": [{"frequency_cm-1": 25, "symmetry": "B1u (∥ c)", "relative_intensity": 1, "raman_active": false, "kinetic_energy": "In 71%"}, {"frequency_cm-1": 27, "symmetry": "B1g", "relative_intensity": null, "raman_active": true, "kinetic_energy": "In 97%"}, {"frequency_cm-1": 30, "symmetry": "B3u (∥ a)", "relative_intensity": 5, "raman_active": false, "kinetic_energy": "In 74%, Se 16%"}, {"frequency_cm-1": 47, "symmetry": "Ag", "relative_intensity": null, "raman_active": true, "kinetic_energy": "In 94%"}, {"frequency_cm-1": 48, "symmetry": "B3g", "relative_intensity": null, "raman_active": true, "kinetic_energy": "In 99%"}, {"frequency_cm-1": 54, "symmetry": "Au", "relative_intensity": null, "raman_active": false, "kinetic_energy": "Se 52%, Zr 48%"}, {"frequency_cm-1": 54, "symmetry": "B2u (∥ b)", "relative_intensity": 21, "raman_active": false, "kinetic_energy": "In 74%, Se 20%"}, {"frequency_cm-1": 64, "symmetry": "B1u (∥ c)", "relative_intensity": 15, "raman_active": false, "kinetic_energy": "Se 65%, Zr 29%"}, {"frequency_cm-1": 64, "symmetry": "B3u (∥ a)", "relative_intensity": 1, "raman_active": false, "kinetic_energy": "Cu 56%, Se 29%"}, {"frequency_cm-1": 66, "symmetry": "B1g", "relative_intensity": null, "raman_active": true, "kinetic_energy": "Cu 63%, Se 35%"}, {"frequency_cm-1": 68, "symmetry": "B1u (∥ c)", "relative_intensity": 39, "raman_active": false, "kinetic_energy": "Zr 47%, Se 28%, Cu 24%"}, {"frequency_cm-1": 69, "symmetry": "Ag", "relative_intensity": null, "raman_active": true, "kinetic_energy": "Se 56%, Cu 38%"}, {"frequency_cm-1": 87, "symmetry": "B3g", "relative_intensity": null, "raman_active": true, "kinetic_energy": "Se 51%, Cu 48%"}, {"frequency_cm-1": 91, "symmetry": "B2u (∥ b)", "relative_intensity": 0, "raman_active": false, "kinetic_energy": "Se 61%, Cu 25%"}, {"frequency_cm-1": 99, "symmetry": "Au", "relative_intensity": null, "raman_active": false, "kinetic_energy": "Zr 52%, Se 48%"}, {"frequency_cm-1": 103, "symmetry": "B3u (∥ a)", "relative_intensity": 100, "raman_active": false, "kinetic_energy": "Zr 58%, Se 42%"}, {"frequency_cm-1": 131, "symmetry": "B1g", "relative_intensity": null, "raman_active": true, "kinetic_energy": "Se 99%"}, {"frequency_cm-1": 133, "symmetry": "B2g", "relative_intensity": null, "raman_active": true, "kinetic_energy": "Se 100%"}, {"frequency_cm-1": 148, "symmetry": "B3g", "relative_intensity": null, "raman_active": true, "kinetic_energy": "Se 92%"}, {"frequency_cm-1": 151, "symmetry": "B1u (∥ c)", "relative_intensity": 65, "raman_active": false, "kinetic_energy": "Se 59%, Cu 23%, Zr 19%"}, {"frequency_cm-1": 153, "symmetry": "B2u (∥ b)", "relative_intensity": 0, "raman_active": false, "kinetic_energy": "Zr 51%, Cu 28%, Se 20%"}, {"frequency_cm-1": 160, "symmetry": "Ag", "relative_intensity": null, "raman_active": true, "kinetic_energy": "Se 99%"}, {"frequency_cm-1": 170, "symmetry": "B2u (∥ b)", "relative_intensity": 2, "raman_active": false, "kinetic_energy": "Se 90%"}, {"frequency_cm-1": 170, "symmetry": "B1g", "relative_intensity": null, "raman_active": true, "kinetic_energy": "Se 66%, Cu 34%", "motion": "stretches Cu–Se"}, {"frequency_cm-1": 172, "symmetry": "B3u (∥ a)", "relative_intensity": 4, "raman_active": false, "kinetic_energy": "Se 66%, Cu 32%", "motion": "stretches Cu–Se"}, {"frequency_cm-1": 179, "symmetry": "Ag", "relative_intensity": null, "raman_active": true, "kinetic_energy": "Se 72%, Cu 28%", "motion": "stretches Cu–Se"}, {"frequency_cm-1": 190, "symmetry": "B1u (∥ c)", "relative_intensity": 0, "raman_active": false, "kinetic_energy": "Se 49%, Zr 30%, Cu 21%", "motion": "stretches Cu–Se"}, {"frequency_cm-1": 193, "symmetry": "B3g", "relative_intensity": null, "raman_active": true, "kinetic_energy": "Se 82%, Cu 17%"}, {"frequency_cm-1": 194, "symmetry": "Ag", "relative_intensity": null, "raman_active": true, "kinetic_energy": "Se 71%, Cu 29%", "motion": "stretches Cu–Se"}, {"frequency_cm-1": 208, "symmetry": "B2u (∥ b)", "relative_intensity": 0, "raman_active": false, "kinetic_energy": "Zr 57%, Se 29%"}, {"frequency_cm-1": 208, "symmetry": "B3g", "relative_intensity": null, "raman_active": true, "kinetic_energy": "Se 73%, Cu 27%", "motion": "stretches Cu–Se"}, {"frequency_cm-1": 221, "symmetry": "B1u (∥ c)", "relative_intensity": 3, "raman_active": false, "kinetic_energy": "Zr 42%, Se 40%, Cu 17%", "motion": "stretches Cu–Se"}, {"frequency_cm-1": 227, "symmetry": "B2u (∥ b)", "relative_intensity": 23, "raman_active": false, "kinetic_energy": "Zr 52%, Se 33%"}]}, "ground_state": {"method": "r²SCAN", "program": "dft", "energy_above_hull_meV_per_atom": 51, "magnetic_order": "none"}, "notes_on_the_results": {"notes": ["The Born charges, as means over directions and each element's atoms, are 0.05 for Cu, 2.77 for In, 6.33 for Zr and −3.05 for Se. A line's dipole needn't follow from the mean Born charges, since their principal values run from −0.40 to 0.35 for Cu, from 2.15 to 3.74 for In, from 3.29 to 8.24 for Zr and from −5.32 to −1.53 for Se."]}, "run_times": {"this_property": ["r²SCAN DFPT Γ-point phonons, permittivity and Born charges with their ground state (12 atoms, 144 k-points, further k-points of its own for the field's response): 4.4 min on 16 vCPUs (Intel Xeon).", "r²SCAN DFPT Γ-point phonons with their ground state (12 atoms, 600 k-points): 5.7 min on 16 vCPUs (Intel Xeon).", "Together these used 2.7 vCPU-hours."]}}